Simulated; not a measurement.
{"formula": "FeTiTaO6", "space_group": "P4_2nm", "property": "surface energy and band edges", "of": {"face": "(1 1 0)", "termination": "3 O, with Fe2Ti2Ta2O6 at 1.30 Å beneath it as cut"}, "method": {"name": "r²SCAN+U (U = 2.5 eV on Fe and 1.4 eV on Ti) on a slab, with HSE06 for the band edges that are marked so", "program": "dft", "known_error": "Magnets with a gap are untested, and on ten faces of other crystals ionisation energies were on average 0.8 eV too low in r²SCAN and 0.4 eV off in HSE06, and up to 1.7 and 1.1 too low. No slab in those tests had a U."}, "notes": ["Those differ slightly, which adds to the error of any difference between the runs, and can by itself fail a check.", "The slab was started in the crystal's magnetic order, and no other was tried at the face.", "The band edges are the crystal's own, and leave out the face's states in the gap.", "The moments are sizes, for each element's outermost atoms, however deep those lie. Each is within a sphere whose radius is about 0.4 of its atom's shortest bond, so a change in that bond at the face changes the value by that alone.", "The cut breaks 3.4 Fe–O (2.02 Å), 3.4 Ta–O (1.99 Å) and 3.4 Ti–O (1.97 Å) bonds per nm², for the two new faces together.", "With a U, the d or f electrons at a face may have several states, and no other was sought.", "The slab is bare and stoichiometric. A learned potential (PET-OMat) chose its cut and starting positions, from which r²SCAN+U relaxed it, with its middle held. A reconstruction may have been missed.", "The values leave out spin–orbit coupling.", "The remaining notes are on the crystal's structure and ground state.", "In our tests on oxides, the gap in r²SCAN with a U missed measured ones by 0.5 eV on average, and was about as often too wide as too narrow.", "r²SCAN+U can choose the wrong magnetic order, or give one to a crystal that really has none."], "caution": "Some of these results are doubtful; see the notes after them.", "values": {"surface_energy_J_per_m2": 0.96, "ionisation_energy_eV": 7.62, "electron_affinity_eV": 5.2, "ionisation_energy_hse06_eV": 8.41, "electron_affinity_hse06_eV": 4.97, "gap_at_face_eV": 1.78, "filled_surface_states_above_valence_top_eV": 0.27, "empty_surface_states_below_conduction_bottom_eV": 0.38, "tensile_surface_stress_averaged_over_directions_N_per_m": 1.0, "outer_atoms_move_out_from_slab_middle_A": {"O": 0.02}, "moment_within_spheres_of_topmost_atoms_μB": {"Fe": 3.89}, "their_moment_within_spheres_in_the_crystal_μB": {"Fe": 4.02}}, "structure": {"cell": {"a": 4.654, "c": 9.057}, "sites": [["Fe", "2a", 0, 0, 0], ["Ti", "2a", 0, 0, 0.3319], ["Ta", "2a", 0, 0, 0.6661], ["O", "4c", 0.1928, 0.1928, 0.4977], ["O", "4c", 0.1971, 0.1971, 0.1698], ["O", "4c", 0.2004, 0.2004, 0.8282]], "relaxed_in": "r²SCAN+U (U = 2.5 eV on Fe and 1.4 eV on Ti)", "starting_structure": "a calculated one from the Materials Project", "slab": {"atoms": 216, "thickness_A": 19.7, "surface_cell": {"a": 9.06, "b": 13.16, "gamma": 90.0}}}, "ground_state": {"method": "r²SCAN+U", "program": "dft", "energy_above_hull_meV_per_atom": 14, "magnetic_order": "antiferromagnetic"}, "notes_on_the_results": {"notes": ["The surface energy isn't converged with thickness, or else the two slabs' spins or orbitals are in different states: a thinner slab gives 0.84 J/m².", "The surface stress isn't converged with thickness: a thinner slab gives 2.0 N/m."]}, "run_times": {"this_property": ["The learned potential PET-OMat, first guess at the structure, which DFT may not use (36 atoms): 9 s on 4 vCPUs (Intel Xeon).", "The learned potential PET-OMat, screening and relaxations of candidate slabs, 5 runs: from 11 s (at most 96 atoms) to 11 min (at most 200 atoms, 8 faces) on 16 vCPUs (AMD EPYC), summing to 20 min.", "r²SCAN+U relaxation in a fixed cell (144 atoms, 4 k-points, spin-polarised, cell with vacuum, 6 steps): 3.6 min on 16 vCPUs (AMD EPYC).", "r²SCAN+U single point (144 atoms, 6 k-points, spin-polarised, cell with vacuum): 3.5 min on 16 vCPUs (AMD EPYC).", "r²SCAN+U single point (36 atoms, 48 k-points, spin-polarised): 1.8 min on 4 vCPUs (Intel Xeon 6975P-C).", "r²SCAN+U relaxation in a fixed cell, 3 runs (spin-polarised, cell with vacuum): from 1.8 min (72 atoms, 8 k-points, 8 steps) to 10 min (216 atoms, 4 k-points, 8 steps) on 16 vCPUs (AMD EPYC), summing to 15 min.", "r²SCAN+U single point, 7 runs (spin-polarised): from 24 s (72 atoms, 6 k-points, cell with vacuum) to 8.0 min (216 atoms, 6 k-points, cell with vacuum) on 16 vCPUs (AMD EPYC), summing to 16 min.", "r²SCAN+U single point with band energies, 3 runs (spin-polarised): from 17 s (36 atoms, 45 k-points, bands at 1 k-point) to 19 min (216 atoms, 6 k-points, bands at 14 k-points, cell with vacuum) on 16 vCPUs (AMD EPYC), summing to 26 min.", "HSE06 single point with band energies (36 atoms, 45 k-points, bands at 7 k-points, spin-polarised): 2.1 min on 32 vCPUs (AMD EPYC).", "HSE06 single point, 2 runs (spin-polarised, cell with vacuum): 4.2 min (72 atoms, 6 k-points) and 7.3 min (144 atoms, 2 k-points) on 16 vCPUs (AMD EPYC).", "r²SCAN+U single point (180 atoms, 6 k-points, spin-polarised, cell with vacuum): 43 min on 32 vCPUs (AMD EPYC).", "r²SCAN+U single point, out of memory (180 atoms, 36 k-points, spin-polarised, cell with vacuum): 77 s on 32 vCPUs (Intel Xeon).", "Together these used 50 vCPU-hours.", "These runs were for 3 cuts of its faces together."]}}